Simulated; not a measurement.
{"formula": "MnFeCo14", "space_group": "Cmmm", "property": "plasma frequency and Fermi velocity", "method": {"name": "r²SCAN", "program": "The DFT code and BoltzTraP2 26.3.1", "known_error": "In our tests on 28 metals, its plasma frequencies missed the measured ones by 13% in the median and were mostly too high, most of all in the magnets Fe and FeSn, at 1.7 and 2.6 times the measured."}, "notes": ["BoltzTraP2 interpolated the bands from 10809 irreducible k-points. The sums over the Fermi surface are at 300 K, without spin–orbit coupling. The plasma frequency is Drude's, unscreened. All electrons are taken to have one mean free path λ, which isn't calculated. Correlations that make electrons heavier are left out.", "These are the figures of the magnetic order that is given, and can change much with that order.", "The remaining notes are on the crystal's structure and ground state.", "r²SCAN puts the magnetic metals Cr, Fe and Co too low in energy beside many of their compounds, so one that has been made can seem unstable, most of all where that element is among its competing phases.", "r²SCAN can give a metal moments that are too large, or that the real one lacks, and can choose the wrong order."], "caution": "The crystal's structure or ground state is in some doubt; see the notes after the results.", "structure": {"cell": {"a": 5.633, "b": 7.957, "c": 7.968}, "sites": [["Mn", "2a", 0, 0, 0], ["Fe", "2b", 0.5, 0, 0], ["Co", "2c", 0.5, 0, 0.5], ["Co", "2d", 0, 0, 0.5], ["Co", "4e", 0.25, 0.25, 0], ["Co", "4f", 0.25, 0.25, 0.5], ["Co", "8n", 0, 0.2489, 0.251], ["Co", "8o", 0.2532, 0, 0.2528]], "relaxed_in": "r²SCAN", "starting_structure": "a calculated one from the Alexandria database"}, "values": {"plasma_frequency_eV": 7.03, "rms_fermi_velocity_1e5_m_per_s": 5.06, "resistivity_times_mean_free_path_1e-16_ohm_m2": 6.58, "lowest_plasma_frequency_eV": 6.53, "highest_plasma_frequency_eV": 7.39, "resistivity_times_mean_free_path_along_best_axis_1e-16_ohm_m2": 5.48, "resistivity_times_mean_free_path_along_worst_axis_1e-16_ohm_m2": 8.92, "spin_polarisation_of_current_percent": 55}, "ground_state": {"method": "r²SCAN", "program": "dft", "energy_above_hull_meV_per_atom": 2, "magnetic_order": "ferromagnetic"}, "notes_on_the_results": {"notes": ["The plasma frequency is 7.39 eV along b, 7.14 along a and 6.53 along c, with a root mean square of 7.03.", "The resistivity times λ is 5.48 × 10⁻¹⁶ Ω m² along b, 6.19 along a and 8.92 along c, with a harmonic mean of 6.58.", "The mean plasma frequency is 6.18 eV for the majority spin and 3.35 eV for the minority spin, which add in squares. In these sums the two spins have 0.14 and 0.69 states per eV and atom, with root-mean-square velocities of 10.9 and 2.64 × 10⁵ m/s. With one relaxation time, the current's spin polarisation is 55%, in favour of the majority spin.", "The remaining notes are on the crystal's structure and ground state.", "The crystal's relaxation moved far from the starting structure.", "The crystal's relaxation began in space group Amm2 with 16 atoms in the primitive cell, and ended within 0.03 Å of the higher symmetry of space group Cmmm."]}, "run_times": {"this_property": ["r²SCAN single point with band energies, 83 runs (16 atoms, 1,152 k-points, spin-polarised): from 45 s (bands at 240 k-points) to 2.1 min (bands at 160 k-points) on 16 vCPUs (AMD EPYC), summing to 2.1 h.", "BoltzTraP2, band interpolation and Boltzmann transport, 4 runs (16 atoms, 27 bands): from 48 s (508 irreducible k-points) to 61 s (1,353 irreducible k-points) on 4 vCPUs (AMD EPYC), summing to 3.7 min.", "BoltzTraP2, band interpolation and Boltzmann transport, 2 runs (16 atoms, 27 bands): 94 s (3,985 irreducible k-points) and 11 min (10,809 irreducible k-points) on 32 vCPUs (AMD EPYC).", "Together these used 41 vCPU-hours."]}}